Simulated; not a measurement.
{"formula": "W2Rh3Zn", "space_group": "P4/mmm", "property": "surface energy and work function", "of": {"face": "(1 0 0)", "terminations": ["W2Zn, with 3 Rh at 1.39 Å beneath it as cut", "3 Rh, with W2Zn at 1.39 Å beneath it as cut"]}, "method": {"name": "r²SCAN on a slab", "program": "dft", "known_error": "In our r²SCAN tests, work functions were 0.2 eV too low on average and up to 0.7 (37 faces of 16 crystals), and five elements' mean surface energies within 21% of measurement; compounds' are untested."}, "notes": ["The surface stress is rough: in our test on one face of a metal, it went from 0.8 to 1.9 N/m with the mesh and the thickness.", "The slab's two sides differ, so its energy and stress are their means, and any pair of numbers is in the order of the terminations.", "The slab is bare and stoichiometric. A learned potential (PET-OMat) chose its cut and starting positions, from which r²SCAN relaxed it, with its middle held. A reconstruction may have been missed, and no other thickness was tried.", "The values leave out spin–orbit coupling."], "structure": {"cell": {"a": 2.781, "c": 11.019}, "sites": [["W", "2g", 0, 0, 0.1755], ["Rh", "1c", 0.5, 0.5, 0], ["Rh", "2h", 0.5, 0.5, 0.3413], ["Zn", "1b", 0, 0, 0.5]], "relaxed_in": "r²SCAN", "starting_structure": "a calculated one from the Alexandria database", "slab": {"atoms": 30, "thickness_A": 13.9, "surface_cell": {"a": 2.78, "b": 11.02, "gamma": 90.0}}}, "values": {"mean_surface_energy_J_per_m2": 2.81, "work_function_eV": [4.15, 4.08], "mean_tensile_surface_stress_averaged_over_directions_N_per_m": 2.3, "outer_atoms_move_out_from_slab_middle_A": [{"W": -0.2, "Zn": 0.04}, {"Rh": {"least": -0.19, "greatest": -0.03}}]}, "ground_state": {"method": "r²SCAN", "program": "dft", "energy_above_hull_meV_per_atom": 19, "magnetic_order": "none"}, "notes_on_the_results": {"notes": ["The cut breaks 26.1 W–Rh (2.68 to 2.76 Å), 13.1 Rh–Zn (2.63 Å), 9.8 Rh–Rh (2.78 Å), 6.5 W–W (2.78 Å) and 3.3 Zn–Zn (2.78 Å) bonds per nm², for the two new faces together.", "Another cut of this face gives 2.79 J/m²."]}, "run_times": {"this_property": ["The learned potential PET-OMat, first guess at the structure, which DFT may not use (6 atoms): 9 s on 4 vCPUs (AMD EPYC).", "The learned potential PET-OMat, screening and relaxations of candidate slabs, 3 runs (at most 112 atoms): from 34 s (1 face) to 3.4 min (14 faces) on 16 vCPUs (AMD EPYC), summing to 4.8 min.", "r²SCAN relaxation in a fixed cell (6 atoms, 169 k-points, cell with vacuum, 4 steps): 25 s on 4 vCPUs (Intel Xeon).", "r²SCAN relaxation in a fixed cell, 3 runs (cell with vacuum): from 86 s (30 atoms, 52 k-points, 5 steps) to 4.1 min (60 atoms, 26 k-points, 7 steps) on 16 vCPUs (Intel Xeon), summing to 9.1 min.", "r²SCAN single point, 4 runs (6 atoms): from 29 s (2,400 k-points) to 73 s (2,500 k-points) on 4 vCPUs (Intel Xeon), summing to 2.9 min.", "r²SCAN single point, 4 runs: from 26 s to 78 s (both of those: 30 atoms, 100 k-points, cell with vacuum) on 16 vCPUs, summing to 3.2 min.", "Together these used 4.8 vCPU-hours.", "These runs were for 4 cuts of its faces together."]}}